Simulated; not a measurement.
{"formula": "Sr4Ca5", "space_group": "I4/mmm", "property": "plasma frequency and Fermi velocity", "method": {"name": "r²SCAN", "program": "The DFT code and BoltzTraP2 26.3.1", "known_error": "In our tests on 28 metals, its plasma frequencies missed the measured ones by 13% in the median and were mostly too high, most of all in the magnets Fe and FeSn, at 1.7 and 2.6 times the measured."}, "notes": ["BoltzTraP2 interpolated the bands from 828 irreducible k-points. The sums over the Fermi surface are at 300 K, without spin–orbit coupling. The plasma frequency is Drude's, unscreened. All electrons are taken to have one mean free path λ, which isn't calculated. Correlations that make electrons heavier are left out.", "These are the figures of the magnetic order that is given, and can change much with that order."], "caution": "The crystal's structure or ground state is in some doubt; see the notes after the results.", "structure": {"cell": {"a": 12.277, "c": 5.836}, "sites": [["Sr", "8i", 0.3252, 0, 0], ["Ca", "2a", 0, 0, 0], ["Ca", "8h", 0.3367, 0.3367, 0]], "relaxed_in": "r²SCAN", "starting_structure": "a calculated one from the Alexandria database"}, "values": {"plasma_frequency_eV": 3.18, "rms_fermi_velocity_1e5_m_per_s": 4.16, "resistivity_times_mean_free_path_1e-16_ohm_m2": 22.4, "lowest_plasma_frequency_eV": 3.1, "highest_plasma_frequency_eV": 3.34, "resistivity_times_mean_free_path_along_best_axis_1e-16_ohm_m2": 21.1, "resistivity_times_mean_free_path_along_worst_axis_1e-16_ohm_m2": 23.1}, "ground_state": {"method": "r²SCAN", "program": "dft", "energy_above_hull_meV_per_atom": 26, "magnetic_order": "ferromagnetic", "kind_of_order_is_decided_in_this_method": false}, "notes_on_the_results": {"notes": ["The plasma frequency is 3.10 eV in the ab plane and 3.34 along c, with a root mean square of 3.18.", "The resistivity times λ is 23.1 × 10⁻¹⁶ Ω m² in the ab plane and 21.1 along c, with a harmonic mean of 22.4.", "The mean plasma frequency is 2.21 eV for the majority spin and 2.29 eV for the minority spin, which add in squares. In these sums the two spins have 0.42 and 0.68 states per eV and atom, with root-mean-square velocities of 4.67 and 3.81 × 10⁵ m/s. With one relaxation time, the current's spin polarisation is 4%, in favour of the minority spin.", "The remaining notes are on the crystal's structure and ground state.", "The magnetic order is undecided, since the lowest states are too close to rank with confidence. DFT often gives a metal weak moments that the real one lacks, so this one's may not be real."]}, "run_times": {"this_property": ["r²SCAN single point with band energies, 9 runs (9 atoms, 192 k-points, spin-polarised): from 25 s (bands at 26 k-points) to 64 s (bands at 828 k-points) on 16 vCPUs (AMD EPYC), summing to 6.7 min.", "BoltzTraP2, band interpolation and Boltzmann transport, 5 runs (9 atoms): from 4 s (18 bands, 26 irreducible k-points) to 10 s (19 bands, 828 irreducible k-points) on 4 vCPUs (AMD EPYC), summing to 31 s.", "Together these used 1.8 vCPU-hours."]}}